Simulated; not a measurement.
{"film": "amorphous In–Ga–Zn oxide (In:Ga:Zn = 5:1:3)", "defect": "one added H", "series": "Added H atoms in amorphous In–Ga–Zn oxide (In:Ga:Zn = 5:1:3), from site to site", "method": "Plane-wave PAW DFT in our DFT code, at the one k-point (¼, ¼, ¼) and at the film's own fixed lattice. r²SCAN found the structures, with the middle of a smooth cutoff at 330 eV in the searches and then at 540 eV. HSE06, DD-PBE0 and HISS are single points at those structures, at 510 eV. DD-PBE0 has 1/ε∞ = 0.255 of exact exchange, by the film's calculated ε∞, and HISS is a double range-separated hybrid. An even number of electrons was relaxed without spin, and then tested for a lower magnetic state in r²SCAN, but in the hybrids only at saddles with a narrow gap. \"HSE06, relaxed\" is no single point, but has each structure converged again in HSE06. At each charge DFT relaxed starting structures about the site, and for a full shell that stayed there a learned potential proposed more. The lowest form at the site was taken, which needn't be the lowest in the cell. Where hops were searched, it then settled, step by step, into any lower minimum that it reaches with its electrons kept, either over less than 0.2 eV or, if that minimum is no hop away, by a way no higher than its lowest hop. Values are for the settled form unless they say otherwise. H was searched throughout one sphere, of radius 3.5 Å about an O, so its forms lie at different places. At +1 it's a hydroxyl. At −1 it was searched as H⁻ on metal, and separately as a hydroxyl beside two electrons that metals trap within 4.2 Å of the H, and a level takes the lower of those in each method unless it says otherwise. That second search mostly began by drawing two metals together as the O between them made way. It had no learned potential, hops or settling, so how fast its form arises is unknown, and charge 0 wasn't started from it. A formation energy has the Fermi level at the conduction edge, counts O from ½O₂ and H from ½H₂ at rest, and has Kumagai and Oba's correction for a charge's images. A level (q/q′) is the Fermi level at which those charges tie. Levels are counted from the same method's conduction edge in the perfect cell, with its atoms at rest, so a negative one is in the gap and a positive one in the band. That edge is at Γ, from a 2×2×2 mesh. Electrons that spread over more than a quarter of the atoms are the band's, and give no value. Atoms' shares and charges, lengths and harmonic wavenumbers are r²SCAN's. A free energy adds the ideal gas and three modes for each atom that comes or goes, and no other change in the film's vibrations or edges. To see whether the glass itself had relaxed, each full shell's form was undone, with any missing O put back in the best of up to 25 holes. A form one hop away wasn't, and may include such a gain. It's the end of one of the lowest few hops, and others may end lower. In, Ga and Zn count as bonded to O within 2.65, 2.35 and 2.5 Å, and to H within 2.45, 2.2 and 2.25. A bond to O is broken or made if it passes that by 0.15 Å on both sides. Coordinates are in Å from the O, the vacant site, the H or the middle of two H.", "film's_making": "The film is modelled by 6 cubic, periodic and stoichiometric cells of 168 atoms, with no surface and no hydrogen of their own. A learned potential cooled each from a melt, at 10 K/ps from 1,900 to 700 K, at no pressure. 2 more of this film's cells were dropped for beginning to crystallise. r²SCAN relaxed the cells to zero pressure, though a cube keeps a shear stress of about 1 GPa, and aged them: it put a vacancy (neutral, and +2) or a proton at each O, or a hydride beside each metal atom, relaxed, undid that and relaxed again, and kept any form that was over 0.04 eV lower with no O–O or metal–metal bond. A wider search can still find lower ones. A sputtered or ALD film isn't made so, and its structure may differ.", "known_errors": "At 34 sites r²SCAN's search was repeated with twice the effort and another seed. Of their 60 forms, 49 kept their energy within 0.05 eV. Seven came out lower, by up to 0.4 eV (about 30% of r²SCAN's gap), and four higher, by up to 0.75. Forms in five compositions were relaxed again in cells eight times as large, in r²SCAN at the lower cutoff and with no new search. Some bare vacancies then gave their electrons to the band, and fell by 0.4 to 1.5 eV (30% of r²SCAN's gap or more), so the small cell can hold forms that a film wouldn't. They were all three neutral ones whose filled level lay within 0.3 eV of the conduction edge, three of 13 from there to 0.7, and seven of nine at +1 within 0.6, but none of 13 deeper forms. With electrons kept at the defect, 39 levels moved by 0.05 eV (root mean square; 4% of that gap), and 81 formation energies by 0.06, but 20 others, in which more than five atoms move over 0.5 Å, by 0.18 (15%). At the same structures, 16 r²SCAN levels differed in VASP by 0.04 eV, and 40 formation energies by 0.07 (root mean squares; 3 and 5% of the gap). From each method's conduction edge, 29 levels lay on average 0.57 eV higher in r²SCAN than in the RPA with G₀W₀'s edge, and 0.40 higher in HSE06 (19 and 14% of G₀W₀'s gap). DD-PBE0's and HISS's differed from the RPA's by 2 and 5% of it (root mean squares), though their gaps are 17% wider. Those tests were made before the hydroxyl was searched at −1. With about twice the starts its energy stayed within 0.05 eV at 17 of 24 sites, fell at six, by up to 0.3 eV (about 25% of r²SCAN's gap), and rose at one, by 0.4. A site then also starts from the whole cell's other minima, which lowered about one in eight, by a median of 0.3 eV and up to 1.2. Others may be missed by as much. In cells eight times as large, 20 forms with two electrons trapped beside one H were relaxed again too. Five of the nine whose filled level lay over r²SCAN's conduction edge or within 0.3 eV of it gave them to the band, but none of 11 deeper ones. With their electrons kept, their levels moved by 0.05 eV (root mean square; 3% of r²SCAN's gap). With the hydroxyl, 13 r²SCAN levels differed in VASP by 0.02 eV (2% of the gap), and 11 lay on average 0.57 eV over the RPA's, HSE06's 0.36 over, DD-PBE0's 0.04 under and HISS's 0.06 over (19, 12, 1 and 2% of G₀W₀'s gap). The correction for images puts its whole charge at the H, which by a model of two point charges lowers its level by about 0.02 eV.", "lab_check": "We found no measured thermodynamic level or formation energy of this defect in an amorphous film, so those and their trends with composition are unchecked. r²SCAN and HSE06 make H a shallow donor in crystalline ZnO, In₂O₃ and β-Ga₂O₃, as H or muonium is observed to be, while DD-PBE0 and HISS put its (+1/−1) level 0.3 eV under β-Ga₂O₃'s conduction edge. In dense amorphous InGaZnO₄ each method makes the lowest H⁺ stabler than the lowest H⁻ up to the conduction edge, in all eight cells, and in HSE06 no neutral atom was stable at any of 58 sites, as measured carriers and muons imply. A hydroxyl beside two trapped electrons, which was searched after that check, is stabler than the cell's lowest H⁺ at the edge in one of them in DD-PBE0 and HISS, and in none in r²SCAN or HSE06. With no bar set, H⁻'s filled level there (at the 50 or so sites where it stood out from the valence band) was on average 27% shallower in HSE06 than a measured state that grows with H but may be OH's, and 3 to 6% deeper in HISS and DD-PBE0. Five of hydrogen's harmonic wavenumbers in crystalline ZnO and In₂O₃ were 5.3% from measured ones in r²SCAN (root mean square, with the stretches' anharmonicity taken out), which just misses our bar of 5%. HSE06's gap of amorphous InGaZnO₄ is 21% under measured ones, and DD-PBE0's and HISS's are 8 to 9% over.", "cell": {"atoms": "In40 Ga8 Zn24 O96", "side_Å": 12.89, "film's_density_g/cm³": 6.31}, "site": "cell 1, site 110, an O that was chosen at random, apart from its cell's others", "cell's_gap_eV": {"r²SCAN": 1.08, "HSE06": 2.11, "DD-PBE0": 2.85, "HISS": 3.04, "HSE06, relaxed": 2.16}, "calculated_static_permittivity_in_the_correction": 14.3, "charges": [{"charge": "+1", "starting_structures": "56, of which 8 went to another place or bonding", "hydrogen_is": "a hydroxyl", "hydrogen": [{"nearest_O_Å": 0.978, "next_O_Å": 2.0, "between_those_O_Å": 2.96, "nearest_O's_metals": "In at 2.18 Å (6 O), Zn at 2.20 Å (6 O), In at 2.25 Å (6 O)", "Bader_charge_e": 0.58}], "from_the_chosen_site_Å": 2.28, "film's_change": {"furthest_move": "Zn by 0.54 Å", "move_over_0.5_Å": "1 Zn", "bonds_broken": "1 Zn–O", "bonds_made": "1 Zn–O"}, "atoms_within_3.5_Å_xyz": "H 0.00 0.00 0.00; O 0.51 -0.53 -0.64; O -1.12 0.75 1.47; O -0.45 1.97 -0.92; In 1.51 1.18 -1.72; Zn -1.10 -1.56 -1.74; In -2.34 1.09 -0.33; In 1.99 -1.60 0.56; In 0.44 0.12 2.69; O 2.26 0.24 1.62; O -2.90 -0.86 -0.82; O 0.69 -1.97 2.36; O -1.32 -3.02 -0.04; O -0.97 -0.13 -3.16; In 0.02 3.28 0.67; O 2.01 2.68 -0.16", "H's_wavenumbers_cm⁻¹": [3478, 1045, 874], "formation_energy_eV": {"r²SCAN": -1.46, "HSE06": -1.33, "DD-PBE0": -1.02, "HISS": -1.04, "HSE06, relaxed": -1.29}, "of_which_the_images'_correction_in_r²SCAN_eV": 0.1, "to_add_for_a_free_energy_eV": {"for its H, against 0.05 bar of H₂": {"100 °C": 0.45}}}, {"charge": "0", "searched_without": "any start from the hydroxyl beside trapped electrons, which with one electron may be a form too, and the lowest", "starting_structures": "2, of which 2 gave electrons to the conduction band", "no_form": "r²SCAN found none here, and the hybrids weren't tried."}, {"charge": "−1", "searched_as": "H⁻ on metal", "starting_structures": "45, of which 3 went to another place or bonding and 20 gave electrons to the conduction band", "hydrogen_is": "H on metal", "hydrogen": [{"nearest_O_Å": 2.289, "its_metals": "In at 1.88 Å (6 O), In at 1.91 Å (5 O)", "Bader_charge_e": -0.43}], "from_the_chosen_site_Å": 2.57, "film's_change": {"furthest_move": "O by 0.56 Å", "move_over_0.5_Å": "1 O", "bonds_broken": "1 Zn–O", "bonds_made": "1 Zn–O"}, "atoms_within_3.5_Å_xyz": "H 0.00 0.00 0.00; In -1.18 0.33 1.43; In 0.19 -1.82 -0.55; O 1.05 1.31 1.56; O -2.10 1.04 -0.56; O -1.33 -1.88 1.04; In 2.50 0.23 0.43; O 1.34 1.70 -1.37; O -0.36 -0.87 -2.38; O 2.09 -0.96 -1.28; O 1.43 -1.93 1.28; In -0.67 2.34 -1.40; Zn -2.09 0.01 -2.59; In 1.57 0.24 -2.96; O -0.38 -0.50 3.34", "H's_wavenumbers_cm⁻¹": [1426, 1141, 810], "highest_filled_Kohn–Sham_level_with_over_8%_on_H,_where_near_or_over_the_valence_edge_eV": {"r²SCAN": -0.51, "HSE06": -1.24, "DD-PBE0": -1.96, "HISS": -1.95, "HSE06, relaxed": -1.35}, "formation_energy_eV": {"r²SCAN": 2.2, "HSE06": 2.04, "DD-PBE0": 1.72, "HISS": 1.72, "HSE06, relaxed": 2.01}, "of_which_the_images'_correction_in_r²SCAN_eV": 0.1, "a_lower_form_one_hop_away": {"hop": "H moves among the metals", "barrier_in_r²SCAN_eV": 0.31, "formation_energy_eV": {"r²SCAN": 2.07, "HSE06": 1.86, "DD-PBE0": 1.54, "HISS": 1.45, "HSE06, relaxed": 1.84}}, "to_add_for_a_free_energy_eV": {"for its H, against 0.05 bar of H₂": {"100 °C": 0.33, "250 °C": 0.45}}}, {"charge": "−1", "searched_as": "a hydroxyl beside two trapped electrons", "starting_structures": "94, of which 74 gave electrons to the conduction band, 1 trapped their charge elsewhere in the film and 6 went to another place or bonding. The structure given was relaxed from a minimum of another search in this cell", "hydrogen_is": "a hydroxyl", "hydrogen": [{"nearest_O_Å": 1.028, "next_O_Å": 1.58, "between_those_O_Å": 2.6, "nearest_O's_metals": "Ga at 1.93 Å (3 O), In at 2.26 Å (6 O), In at 2.58 Å (6 O)", "Bader_charge_e": 0.62}], "trapped_electrons": {"of_the_highest_filled_level": "Ga with 3 O has 25% (and gains 0.74 e), In with 5 O has 14% (and gains 0.35 e)", "closest_of_those_metals": "Ga–In at 2.82 Å, against 4.65 in the perfect film"}, "from_the_chosen_site_Å": 3.16, "film's_change": {"furthest_move": "Ga by 1.31 Å", "move_over_0.5_Å": "1 Ga, 4 O, 1 In and 1 Zn", "bonds_broken": "2 In–O, 1 Ga–O and 1 Zn–O", "bonds_made": "1 In–O and 3 Zn–O"}, "atoms_within_3.5_Å_xyz": "H 0.00 0.00 0.00; O -0.26 -0.88 -0.46; O 0.33 1.47 0.48; Ga 0.48 -0.65 -2.23; Zn 1.15 0.68 2.27; O 0.42 -1.09 2.40; In -0.14 -2.65 0.93; In -2.78 -0.50 -0.04; O -2.21 1.14 -1.35; O 0.50 1.23 -2.55; In -0.66 2.59 -1.14; O -2.04 -1.71 1.63; Zn 2.10 2.36 0.37; Zn -1.26 2.25 1.91; O -2.72 0.90 1.59; O 2.39 -0.98 -2.23", "H's_wavenumbers_cm⁻¹": [2530, 1254, 1094], "trapped_electrons'_Kohn–Sham_level_eV": {"r²SCAN": -0.48, "HSE06": -1.05, "DD-PBE0": -1.75, "HISS": -1.6, "HSE06, relaxed": -1.12}, "formation_energy_eV": {"r²SCAN": 1.02, "HSE06": 0.85, "DD-PBE0": 0.54, "HISS": 0.73, "HSE06, relaxed": 0.82}, "of_which_the_images'_correction_in_r²SCAN_eV": 0.06, "relaxed_at_+1,_in_r²SCAN_at_the_lower_cutoff": {"over_the_form_given_at_+1_eV": 0.62, "film's_furthest_atom_from_its_first_place_Å": 1.18}}], "level_(+1/−1)_from_the_conduction_edge_eV": {"r²SCAN": 1.24, "HSE06": 1.09, "DD-PBE0": 0.78, "HISS": 0.89, "HSE06, relaxed": 1.05}, "that_level_with_each_form_at_−1_eV": {"searched as H⁻ on metal": {"r²SCAN": 1.83, "HSE06": 1.69, "DD-PBE0": 1.37, "HISS": 1.38, "HSE06, relaxed": 1.65}, "searched as a hydroxyl beside two trapped electrons": {"r²SCAN": 1.24, "HSE06": 1.09, "DD-PBE0": 0.78, "HISS": 0.89, "HSE06, relaxed": 1.05}}, "that_level_with_the_lower_forms_one_hop_away_eV": {"r²SCAN": 1.24, "HSE06": 1.09, "DD-PBE0": 0.78, "HISS": 0.89, "HSE06, relaxed": 1.05}, "stable_charge_at_the_conduction_edge,_before_any_hop": {"r²SCAN": "+1", "HSE06": "+1", "DD-PBE0": "+1", "HISS": "+1", "HSE06, relaxed": "+1"}, "those_methods_agree_on_it": true, "note_on_the_runs": "A run of rough relaxations has up to four, with the time of all and the steps of the longest.", "run_times": ["rough r²SCAN relaxations of a search, in our DFT code, 32 runs (168 to 169 atoms): 58 to 620 s each on 8 vCPUs (AMD EPYC).", "relaxations with a learned potential, and not DFT, 2 runs (169 atoms): 6 to 7 s each on one shared H100.", "r²SCAN relaxation and single point, in our DFT code, 6 runs (168 to 169 atoms): 191 to 257 s each on 8 vCPUs (AMD EPYC).", "single points in HSE06, DD-PBE0, HISS, with the search for lower states, in our DFT code, 3 runs (168 to 169 atoms): 40 to 46 s each on one H200.", "HSE06 relaxation and single point, in our DFT code, 3 runs (168 to 169 atoms): 23 to 34 s each on one H200.", "r²SCAN force constants by finite differences, in our DFT code, 3 runs (169 atoms): 231 to 533 s each on 8 vCPUs (AMD EPYC).", "the molecule H₂ in each method, in our DFT code (2 atoms): 44 s on one H200.", "rough r²SCAN relaxations of a search, in our DFT code, 27 runs (168 to 169 atoms): 129 to 2,825 s each on 4 vCPUs (AMD EPYC, Intel Xeon).", "single points in HSE06, DD-PBE0, HISS, with the search for lower states, in our DFT code (169 atoms): 40 s on one H100.", "HSE06 relaxation and single point, in our DFT code (169 atoms): 31 s on one H100.", "r²SCAN relaxation and single point, in our DFT code (168 atoms): 18 s on one H200.", "single points in r²SCAN, HSE06, DD-PBE0, HISS, with the search for lower states, in our DFT code (168 atoms): 125 s on one H100.", "single points in HSE06, with the search for lower states, in our DFT code (168 atoms): 44 s on one H200."]}